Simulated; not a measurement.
{"formula": "LaZnSn", "space_group": "P6_3/mmc", "property": "surface energy and work function", "of": {"face": "(1 0 -1 4)", "termination": "Zn, with Sn at 0.27 Å, Sn at 0.45 Å, Zn at 0.72 Å and 4 La at 0.85 Å beneath it as cut"}, "method": {"name": "r²SCAN on a slab", "program": "dft", "known_error": "In our r²SCAN tests, work functions were 0.2 eV too low on average and up to 0.7 (37 faces of 16 crystals), and five elements' mean surface energies within 21% of measurement; compounds' are untested."}, "notes": ["The surface stress is rough: in our test on one face of a metal, it went from 0.8 to 1.9 N/m with the mesh and the thickness.", "The cut breaks 11.1 La–Sn (3.34 to 3.51 Å), 11.1 La–Zn (3.11 to 3.78 Å), 3.7 Zn–Sn (2.73 Å) and 1.9 Zn–Zn (3.28 Å) bonds per nm², for the two new faces together.", "The slab is bare and stoichiometric. A learned potential (PET-OMat) chose its cut and starting positions, from which r²SCAN relaxed it. A reconstruction may have been missed, and no other thickness was tried.", "The values leave out spin–orbit coupling."], "caution": "Some of these results are doubtful; see the notes after them.", "structure": {"cell": {"a": 4.581, "c": 17.359}, "sites": [["La", "2a", 0, 0, 0], ["La", "2b", 0, 0, 0.25], ["Zn", "4f", "1/3", "2/3", 0.1557], ["Sn", "4f", "1/3", "2/3", 0.617]], "relaxed_in": "r²SCAN", "starting_structure": "a calculated one from the Materials Project", "slab": {"atoms": 48, "thickness_A": 11.7, "surface_cell": {"a": 4.58, "b": 23.52, "gamma": 90.0}}}, "values": {"surface_energy_J_per_m2": 0.92, "work_function_eV": 3.69, "tensile_surface_stress_averaged_over_directions_N_per_m": 0.9, "outer_atoms_move_out_from_slab_middle_A": {"Zn": -0.57}}, "ground_state": {"method": "r²SCAN", "program": "dft", "energy_above_hull_meV_per_atom": 0, "magnetic_order": "none"}, "notes_on_the_results": {"notes": ["Relaxing moves Zn atoms by up to 1.0 Å, so the values are of a face that has rearranged, and may no longer end as it was cut."]}, "run_times": {"this_property": ["The learned potential PET-OMat, first guess at the structure, which DFT may not use (12 atoms): 14 s on 4 vCPUs (AMD EPYC).", "The learned potential PET-OMat, screening and relaxations of candidate slabs, 3 runs (at most 112 atoms): from 27 s (1 face) to 6.2 min (14 faces) on 16 vCPUs, summing to 7.4 min.", "r²SCAN relaxation in a fixed cell, 5 runs (cell with vacuum): from 19 s (12 atoms, 64 k-points, 5 steps) to 2.8 min (36 atoms, 24 k-points, 6 steps) on 16 vCPUs (AMD EPYC), summing to 7.9 min.", "r²SCAN single point, 7 runs: from 35 s (24 atoms, 84 k-points, cell with vacuum) to 2.2 min (36 atoms, 48 k-points, cell with vacuum) on 16 vCPUs (AMD EPYC), summing to 8.5 min.", "r²SCAN single point, 2 runs (12 atoms): 37 s (576 k-points) and 47 s (144 k-points, cell with vacuum) on 4 vCPUs (AMD EPYC).", "Together these used 6.5 vCPU-hours.", "These runs were for 5 cuts of its faces together."]}}